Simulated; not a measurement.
{"formula": "Co2AuSn4", "space_group": "R-3m", "property": "Mössbauer parameters", "of": {"nucleus": "119Sn"}, "method": {"name": "r²SCAN", "program": "dft", "known_error": "In our tests its isomer shifts missed 27 measured ones by 0.12 mm/s on average, and its splittings were typically a quarter off, and too large for tin(II)."}, "notes": ["The parameters are for atoms at rest. Velocities are for the γ ray of 23.87 keV. The splitting has the sign of eQVzz, for the excited level's tabulated quadrupole moment Q of −132 mb (Stone, IAEA, INDC(NDS)-0833, 2021). A site's number counts its element's sites in the structure's order.", "The isomer shift is against CaSnO₃ or SnO₂, from the density at the nucleus by a straight line that is fitted to the measured shifts of 27 sites. How well it ranks similar crystals hasn't been tested.", "Spin–orbit coupling is left out, which can move the gradients at and beside Au and Sn. In our tests it moved some heavy elements' by next to nothing, and Bi's in Bi₂Se₃ by over half.", "The remaining notes are on the crystal's structure and ground state.", "r²SCAN puts the magnetic metals Cr, Fe and Co too low in energy beside many of their compounds, so one that has been made can seem unstable, most of all where that element is among its competing phases. r²SCAN puts grey tin, the reference for Sn, about 0.1 eV per atom too far below white tin, the metal (against the real difference in Mehl et al., arXiv:2010.07168). So a metal's formation energy can be about 0.1 eV too high for each Sn atom, as our fit to measured intermetallics also finds, with a wide scatter. That changes its energy above the hull only where elemental Sn is a competing phase."], "values": {"sites": {"Sn1": {"isomer_shift_mm_per_s": 1.71, "quadrupole_splitting_mm_per_s": -0.04, "Vzz_1e21_V_per_m2": 0.53, "asymmetry": 0, "Vzz_axis": "along c (towards a neighbouring Co)"}, "Sn2": {"isomer_shift_mm_per_s": 1.92, "quadrupole_splitting_mm_per_s": -0.98, "Vzz_1e21_V_per_m2": 11.8, "asymmetry": 0, "Vzz_axis": "along c"}}, "mean_isomer_shift_mm_per_s": 1.82}, "structure": {"cell": {"a": 4.158, "c": 27.092}, "sites": [["Co", "6c", 0, 0, 0.0987], ["Au", "3a", 0, 0, 0], ["Sn", "6c", 0, 0, 0.1989], ["Sn", "6c", 0, 0, 0.3908]], "relaxed_in": "r²SCAN", "starting_structure": "a calculated one from the Alexandria database"}, "ground_state": {"method": "r²SCAN", "program": "dft", "energy_above_hull_meV_per_atom": 48, "magnetic_order": "none"}, "notes_on_the_results": {"notes": ["By Löwdin's projections, Sn1's valence shell holds 1.37 s and 2.68 p electrons, of which the p orbital along the axis of Vzz holds 0.90 electrons, and the two across it 0.89 each on average; Sn2's valence shell holds 1.54 s and 2.72 p electrons, of which the p orbital along the axis of Vzz holds 0.84 electrons, and the two across it 0.94 each on average. These counts move charge from anions to cations, so they compare only between sites with like neighbours, and to about 0.03 electron. In our tests an imbalance of under 0.2 electron followed the gradient poorly. In a few test crystals an s electron was worth about +3.6 mm/s of shift, and a p electron −0.4."]}, "run_times": {"this_property": ["r²SCAN single point with electric field gradients (7 atoms, 3,267 k-points): 16 s on 16 vCPUs (AMD EPYC).", "r²SCAN single point with electric field gradients (7 atoms, 1,350 k-points): 23 s on 4 vCPUs (AMD EPYC).", "r²SCAN single point (7 atoms, 722 k-points): 19 s on 4 vCPUs (AMD EPYC).", "Together these used 7.1 vCPU-minutes."]}}